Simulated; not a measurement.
{"formula": "La3Fe2Ru4", "space_group": "P-1", "property": "magnetic ground state among collinear orders", "method": {"name": "r²SCAN", "program": "dft", "known_error": "On metals of V to Ni other than oxides and halides in our tests, it told rightly whether a magnet has a net moment or is an antiferromagnet in 82 of 96, made strong magnets' net moments 14% too large on average, and gave moments to 13 of 22 that have no magnetic order. Its competing phases and elements may have used any of our builds. Put on one zero, their energies agreed within 0.13 meV per atom in nine of ten, but about one magnetic run in fifty ended in another state."}, "notes": ["The moments are spins alone, and a site's is that within a sphere whose radius is about 0.4 of its atom's shortest bond.", "A label such as La2 counts that element's sites, in the structure's order.", "r²SCAN puts the magnetic metals Cr, Fe and Co too low in energy beside many of their compounds, so one that has been made can seem unstable, most of all where that element is among its competing phases.", "Plain r²SCAN's moments in the antiferromagnetic metals that we tested were about right where the measured ones are large, but 1 to 2 μB too high where those are about 2 μB or less. Plain r²SCAN also gives moments, small or large, to many metals that have no magnetic order."], "caution": "Some of these results are doubtful; see the notes after them.", "structure": {"cell": {"a": 5.213, "b": 5.284, "c": 13.805, "alpha": 85.31, "beta": 86.78, "gamma": 62.04}, "sites": [["La", "2i", 0.1437, 0.1688, 0.21], ["La", "2i", 0.166, 0.1707, 0.4585], ["La", "2i", 0.4893, 0.4987, 0.1263], ["Fe", "1a", 0, 0, 0], ["Fe", "1d", 0.5, 0, 0], ["Fe", "2i", 0.3475, 0.3308, 0.6665], ["Ru", "1c", 0, 0.5, 0], ["Ru", "1h", 0.5, 0.5, 0.5], ["Ru", "2i", 0.1512, 0.6705, 0.3317], ["Ru", "2i", 0.1961, 0.1531, 0.8392], ["Ru", "2i", 0.3454, 0.8322, 0.6663]], "relaxed_in": "r²SCAN", "starting_structure": "a guess, made by putting other elements into another crystal's structure, and relaxing or resizing it with learned potentials"}, "values": {"magnetic_order": "antiferromagnetic", "kind_of_order_is_decided_in_this_method": false, "net_moment_μB_per_formula_unit": 0.0, "site_moments_μB": {"La2": [0.03, -0.03], "La3": [0.09, -0.09], "Fe1": [2.94, -2.94], "Fe2": [2.95, -2.95], "Fe3": [2.95, -2.95], "Ru1": [0.45, -0.45], "Ru3": [0.43, -0.43], "Ru4": [0.21, -0.21], "Ru5": [0.43, -0.43]}, "list_of_orders": [{"order": "parallel spins", "energy_meV_per_magnetic_atom": 0}, {"order": "the ground state's order (spins opposed in none of the Fe1–Fe2 pairs at 2.61 Å, none at 4.72 Å, all of the Fe2–Fe3 pairs at 4.73 Å and 1/3 of the Fe3–Fe3 pairs at 5.22 Å)", "energy_meV_per_magnetic_atom": 4.4}, {"order": "spins opposed in none of the Fe1–Fe2 pairs at 2.61 Å, none at 4.72 Å, half of the Fe2–Fe3 pairs at 4.73 Å and 1/3 of the Fe3–Fe3 pairs at 5.22 Å", "energy_meV_per_magnetic_atom": 6.6}, {"order": "spins opposed in all of the Fe1–Fe2 pairs at 2.61 Å, all at 4.72 Å, all of the Fe2–Fe3 pairs at 4.73 Å and none of the Fe3–Fe3 pairs at 5.22 Å", "energy_meV_per_magnetic_atom": 69}]}, "ground_state": {"method": "r²SCAN", "program": "dft", "energy_above_hull_meV_per_atom": 75}, "notes_on_the_results": {"notes": ["By their coarse meshes of k-points, the list's energies can be several meV off.", "The magnetic order is undecided, since the lowest states are too close to rank with confidence. One of them has a net moment of 6.8 μB per formula unit, and the values are for another. Spins are parallel out to 4.67 Å, and opposed in all of the Fe2–Fe3 pairs at 4.76 Å and in none of the Fe1–Fe1 pairs at 5.21 Å. The spins form alternating (001) layers, 4.6 Å apart.", "This is the lowest state found from 24 collinear starts. The list's distances and energies, per Fe, are from rougher runs with fewer k-points, on the structure relaxed from parallel spins. With the two compared states relaxed and with the full k-points, this state lies 3.6 meV per Fe below parallel spins. The list leaves out further states, from +10.7 up."]}}